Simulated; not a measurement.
{"material": "amorphous Ge₂₃Te₄₈Se₂₉", "nominal_atomic_percent": {"Ge": 23.0, "Se": 29.0, "Te": 48.0}, "how_its_cells_were_made": "A learned potential (a NEP) cooled 6 melts of about 100 atoms (starting temperature 1200 K) at 0.7 K/ps, under 0.3 GPa, and another, PET-MAD, annealed them. VASP, in r²SCAN+rVV10 without spin, then relaxed each glass's atoms and volume at 0 K. The melts were cooled under a load, which was chosen to bring six trial glasses near their measured densities. So fast a quench leaves more disorder than a real glass has, and the composition may really crystallise or unmix.", "cell": "Number 1 of 6. One cell's values scatter about the glass's.", "atoms_in_the_cell": {"Ge": 23, "Se": 29, "Te": 48}, "structure": {"method": "A learned potential's quench, last relaxed in r²SCAN+rVV10 by our DFT code.", "cubic_cell_side_angstrom": 14.973, "positions_angstrom": {"Ge": [[3.67, 9.07, 6.99], [5.92, 8.36, 9.83], [3.1, 11.46, 1.74], [7.54, 11.64, 10.26], [0.27, 3.64, 6.6], [4.51, 6.36, 12.45], [2.16, 11.86, 8.72], [12.41, 9.32, 5.54], [0.47, 14.3, 10.73], [9.05, 11.17, 4.62], [3.95, 2.56, 3.24], [13.53, 1.32, 8.56], [9.95, 10.72, 12.88], [8.11, 0.35, 8.27], [5.61, 10.62, 4.29], [8.84, 7.63, 14.92], [12.99, 6.36, 7.76], [6.77, 10.47, 2.11], [1.3, 4.89, 2.7], [2.39, 1.96, 8.65], [10.28, 14.62, 6.01], [13.1, 10.07, 13.37], [14.94, 9.07, 8.24]], "Se": [[1.07, 10.21, 10.01], [8.76, 11.75, 2.31], [7.05, 11.8, 5.76], [1.7, 9.6, 1.23], [3.97, 7.53, 8.77], [1.92, 4.4, 8.08], [13.02, 3.99, 7.5], [13.4, 7.11, 5.51], [2.83, 5.06, 11.39], [5.67, 10.38, 11.08], [10.86, 12.34, 5.51], [7.42, 8.65, 8.03], [10.81, 7.01, 8.36], [2.71, 13.6, 10.26], [10.32, 14.53, 8.44], [8.27, 9.04, 13.13], [2.51, 3.22, 1.47], [3.48, 11.64, 4.1], [4.21, 11.31, 7.65], [11.28, 11.05, 14.77], [8.59, 12.61, 12.17], [0.49, 1.27, 6.82], [12.44, 7.5, 13.41], [11.7, 10.47, 11.3], [12.8, 10.09, 7.78], [6.54, 6.53, 11.23], [14.56, 7.03, 9.39], [5.29, 8.46, 5.3], [14.71, 4.01, 4.29]], "Te": [[11.37, 1.58, 11.14], [7.88, 0.83, 5.71], [3.49, 7.81, 0.67], [11.89, 0.67, 0.71], [6.44, 2.28, 2.4], [3.47, 0.31, 4.33], [9.94, 8.74, 4.86], [0.31, 1.92, 10.63], [8.0, 5.05, 6.41], [5.19, 14.75, 12.55], [10.79, 5.55, 11.57], [3.06, 1.24, 13.47], [14.8, 3.87, 14.09], [4.86, 1.69, 6.61], [10.42, 4.95, 5.01], [7.46, 8.0, 2.17], [1.33, 8.42, 6.1], [14.38, 13.52, 12.96], [10.75, 3.37, 13.23], [3.25, 8.55, 12.89], [14.48, 1.71, 0.77], [7.36, 1.2, 13.47], [13.06, 12.33, 2.32], [6.31, 13.62, 9.04], [0.63, 12.79, 6.88], [14.64, 5.94, 0.95], [4.07, 4.33, 5.25], [9.26, 4.89, 2.45], [12.46, 0.82, 5.12], [11.3, 7.06, 0.64], [5.79, 3.76, 8.65], [8.17, 14.51, 0.53], [11.87, 13.89, 11.87], [13.75, 13.38, 8.87], [5.19, 5.17, 14.72], [11.05, 1.97, 3.02], [4.06, 2.84, 11.24], [3.01, 6.58, 3.63], [5.28, 11.55, 0.3], [9.8, 4.64, 8.91], [7.84, 2.41, 9.92], [9.23, 10.05, 9.12], [1.91, 13.66, 1.02], [13.95, 10.04, 3.52], [7.91, 5.23, 14.26], [5.86, 14.51, 2.14], [6.72, 4.96, 3.79], [0.14, 14.0, 3.12]]}}, "density": {"method": "The volume that VASP's r²SCAN+rVV10 gave after the learned potential's quench.", "known_error": "It was about 4% under the measured density in 32 chalcogenide glasses and films.", "g_per_cm3": 4.99}, "thermal_conductivity": {"method": "Calculated by the harmonic theory of Allen and Feldman, in r²SCAN+rVV10 without spin, by our plane-wave PAW DFT code. That relaxed the cell's atoms again at its volume, to 0.003 eV/Å, and found its force constants by perturbation theory, at 300 eV and Γ. They were interpolated to 4×4×4 wavevectors. The long-ranged forces of the Born charges are left out in this cell, where the filled and empty levels at that k-point, which may be a defect's, lie within 0.5 eV, and the levels there are smeared by 0.05 eV. A mode's diffusivity sums its couplings to the others by the heat flux, and we gave that sum's delta function a Gaussian's standard deviation of 0.31 meV, which is four spacings of the lower half of the modes. The modes have Bose–Einstein statistics, and the structure is frozen at every temperature. Anharmonicity, the long free paths of sound waves, any electrons' heat and a film's interfaces are left out.", "known_error": "It usually reads low, and it failed its check on changes. For about 35 chalcogenide glasses and films at room temperature, it gave a median of about 0.75 of the measured value, and 0.6 to 1.15 for eight in ten. Most bulk selenides read about 0.7, as did Ge₂Sb₂Te₅, the best-measured film, while one laboratory's films and two Te-rich glasses mostly read high. It followed the changes among bulk Ge–Ga–Se glasses, but among like tellurides it did worse than assuming none. Other temperatures are unchecked, and many such glasses soften or crystallise below 600 K.", "at_300_k_w_per_m_k": 0.119, "along_x_y_and_z_at_300_k_w_per_m_k": [0.121, 0.124, 0.112], "by_temperature_w_per_m_k": {"100 K": 0.112, "150 K": 0.116, "200 K": 0.118, "250 K": 0.118, "300 K": 0.119, "400 K": 0.119, "500 K": 0.12, "600 K": 0.12}}, "run_times": ["r²SCAN+rVV10 relaxation, perturbation theory and Allen–Feldman sums in our DFT code (100 atoms): 3,253 s on 16 vCPUs (AMD EPYC)."]}